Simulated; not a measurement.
{"formula": "TbMnO3", "space_group": "Pnma", "property": "band gap and magnetic moments under pressure", "method": {"name": "r²SCAN+U (U = 1.7 eV on Mn), from cells of slightly less and more volume with the shape and atoms relaxed, at 0 K", "program": "our DFT code", "known_error": "In our tests of r²SCAN on nine mostly stiff crystals without moments, the gap's dE/d ln V was on average 1.0 eV from the measured one and its dE/dP 7 meV per GPa, though a soft crystal's error per GPa can be many times that, and those tests say nothing of a magnet's slopes; none of those tests used our PAW files with 4f in the core."}, "notes": ["With 4f held in the core, the band edges are those of the other electrons, and the real crystal may have a 4f level between them.", "The remaining notes are on the crystal's structure and ground state.", "Tb is calculated as trivalent, with its 4f electrons held in the core, so their moment and levels are left out. Its PAW file is pslibrary's, regenerated with an added f projector that was set by agreement with VASP.", "Tb's filled 4f level can really lie above the anions' bands, and narrow the gap greatly.", "In our tests on oxides, the gap in r²SCAN with a U missed measured ones by 0.5 eV on average, and was about as often too wide as too narrow.", "r²SCAN+U can choose the wrong magnetic order, or give one to a crystal that really has none."], "values": {"gap_slope_with_pressure_meV_per_GPa": -29.4, "gap_slope_with_log_volume_eV": 5.06, "least_direct_gap_slope_with_log_volume_eV": 5.06, "log_moment_slope_with_log_volume": 0.16, "hydrostatic_bulk_modulus_GPa": 172}, "measured": ["Measured: bulk modulus 188 GPa (orthorhombic distorted perovskite, powder, 298 K, Birch-Murnaghan fit, synchrotron high-pressure XRD)."], "structure": {"cell": {"a": 5.844, "b": 7.405, "c": 5.286}, "sites": [["Tb", "4c", 0.0831, 0.25, 0.4817], ["Mn", "4a", 0, 0, 0], ["O", "4c", 0.4632, 0.25, 0.6119], ["O", "8d", 0.1743, 0.5534, 0.7029]], "relaxed_in": "r²SCAN+U (U = 1.7 eV on Mn)", "starting_structure": "a measured one from the Crystallography Open Database"}, "ground_state": {"method": "r²SCAN+U", "program": "our DFT code", "energy_above_hull_meV_per_atom": 0, "band_gap_eV": 0.51, "magnetic_order_without_4f_moments": "ferromagnetic"}, "notes_on_the_results": {"notes": ["With 2% less and more volume (steps of 0.02 in ln V), and the shape and atoms relaxed, in the same magnetic order, the pressure changes by +3.63 and −3.25 GPa, which is a bulk modulus of 172 GPa. Each 1% of volume changes a by 0.46%, b by 0.19% and c by 0.35%.", "The r²SCAN+U gap changes by −102 meV when squeezed and by +101 meV when stretched, so dE/d ln V is 5.06 eV and dE/dP is −29.4 meV per GPa.", "The gap stays direct, so the least direct gap has nearly the same slope.", "The integral of the spin density's size, which is 0.84 μB per atom, changes by −0.31% when squeezed and by +0.33% when stretched, so d ln m/d ln V is 0.16. The net moment doesn't change.", "The remaining notes are on the crystal's structure and ground state.", "The gap depends on the magnetic order: on the k-points of the final runs in r²SCAN+U, an order with opposed spins at +4.1 meV per Mn has a gap about 0.9 eV wider than the given order's."]}, "run_times": {"this_property": ["Our DFT code, r²SCAN+U relaxation in a fixed cell, 6 runs (20 atoms, 160 k-points, spin-polarised): from 17 s (1 step) to 44 s (5 steps) on 16 vCPUs (AMD EPYC), summing to 3.1 min.", "Our DFT code, r²SCAN+U single point with band energies, 3 runs (20 atoms, 160 k-points, spin-polarised): from 22 s (bands at 58 k-points) to 34 s (bands at 44 k-points) on 16 vCPUs (AMD EPYC), summing to 81 s.", "Together these used 72 vCPU-minutes."]}}